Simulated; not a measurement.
{"formula": "RbReO2F4", "space_group": "P-42_1m", "property": "electric field gradients and quadrupole couplings", "method": {"name": "r²SCAN+rVV10", "program": "dft", "known_error": "In our tests on 74 crystals, 83 quadrupole couplings of various elements lay typically 10% from the measured ones, and within 25% four times in five, though small ones can be far off."}, "notes": ["The gradients are for atoms at rest. Vzz is the tensor's principal value of largest size. A coupling is the size of eQVzz/h, for the isotope's tabulated quadrupole moment Q (Stone, IAEA, INDC(NDS)-0833, 2021). A site's number counts its element's sites in the structure's order. The gradients are calculated with harder PAW data than usual, which can change the gradients at elements other than Re by about a tenth.", "Spin–orbit coupling is left out, which can move the gradients at and beside Re. In our tests it moved some heavy elements' by next to nothing, and Bi's in Bi₂Se₃ by over half.", "The remaining notes are on the crystal's structure and ground state.", "The crystal lies 14 meV per atom above another structure of this formula, one built by analogy with a form of LiReO₂F₄, in space group Cm.", "The gap of a halide in r²SCAN+rVV10 is typically 25 to 35% too narrow, by our tests.", "With spin–orbit coupling a gap in r²SCAN+rVV10 is usually too narrow, so it needn't be nearer the real one than the gap without."], "caution": "Some of these results are doubtful; see the notes after them.", "values": {"sites": {"Rb": {"Vzz_1e21_V_per_m2": -1.54, "asymmetry": 0.47, "isotope": "87Rb", "quadrupole_coupling_size_MHz": 4.98, "highest_NQR_line_MHz": 2.58}, "Re": {"Vzz_1e21_V_per_m2": 24.3, "asymmetry": 0.87, "Vzz_axis": "at right angles to c (towards a neighbouring F)", "isotope": "187Re", "quadrupole_coupling_size_MHz": 1142, "highest_NQR_line_MHz": 308}, "O": {"Vzz_1e21_V_per_m2": 7.92, "asymmetry": 0.22, "isotope": "17O", "quadrupole_coupling_size_MHz": 4.91, "highest_NQR_line_MHz": 1.46}, "F1": {"Vzz_1e21_V_per_m2": 8.4, "asymmetry": 0.33}, "F2": {"Vzz_1e21_V_per_m2": 12.4, "asymmetry": 0.06}}}, "structure": {"cell": {"a": 5.705, "c": 9.448}, "sites": [["Rb", "2c", 0, 0.5, 0.1169], ["Re", "2c", 0, 0.5, 0.686], ["O", "4e", 0.1639, 0.6639, 0.5752], ["F", "4e", 0.1549, 0.6549, 0.8522], ["F", "4e", 0.2714, 0.7714, 0.281]], "relaxed_in": "r²SCAN+rVV10", "starting_structure": "a calculated one, made by putting other elements into a structure from the Materials Project or the Crystallography Open Database and relaxing it with the learned potential PET-OMat"}, "ground_state": {"method": "r²SCAN+rVV10", "program": "dft", "energy_above_hull_meV_per_atom": 14, "magnetic_order": "none"}, "notes_on_the_results": {"notes": ["By Löwdin's projections, Re's d orbitals hold 4.35 electrons, and dxy + dx²−y² − (dxz + dyz)/2 − dz² is +0.18, with z along the axis of Vzz. These counts move charge from anions to cations, so they compare only between sites with like neighbours, and to about 0.03 electron. A positive imbalance makes Vzz more positive, but uneven p orbitals, which aren't counted, often outweigh it.", "Where the asymmetry is near 1, Vzz's sign and axis say little.", "The remaining notes are on the crystal's structure and ground state.", "The crystal's relaxation moved far from the starting structure."]}, "run_times": {"this_property": ["r²SCAN+rVV10 single point with electric field gradients (16 atoms, 128 k-points, 800 eV cutoff): 76 s on 4 vCPUs (AMD EPYC).", "r²SCAN+rVV10 single point (16 atoms, 128 k-points): 29 s on 4 vCPUs (AMD EPYC).", "Together these used 7.0 vCPU-minutes."]}}